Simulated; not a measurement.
{"formula": "Mn2Co4Zn2C", "space_group": "I4/mmm", "property": "relaxed structure and formation energy", "method": {"name": "r²SCAN", "program": "dft", "known_error": "On magnetic metals in our tests, it missed measured formation enthalpies by 0.08 eV per atom and volumes by 2% on average. Its competing phases and elements may have used any of our builds. Put on one zero, their energies agreed within 0.13 meV per atom in nine of ten, but about one magnetic run in fifty ended in another state."}, "notes": ["A learned potential took the relaxation's first steps, and DFT finished it. No distortion of lower symmetry was looked for, except any that an order of spins or orbitals brings, so the crystal may be unstable against one.", "The hull is built from a list of measured and predicted phases of these elements, in the same method. Most of those were relaxed by a learned potential and then loosely by DFT, which in a few left the potential's cell as it was.", "In our tests the cohesive energies of 22 transition metals missed by 0.4 eV per atom on average, and a compound carries its elements' errors in proportion.", "The states at the Fermi level are averaged over about 0.1 eV.", "Our list of phases has no other structure of this formula, so none was compared.", "r²SCAN puts the magnetic metals Cr, Fe and Co too low in energy beside many of their compounds, so one that has been made can seem unstable, most of all where that element is among its competing phases. In our tests, the formation energies of CoSb, Co₂P, Zr₂Co, HfCo₂, FeGe, FeSi and Cr₃Si lay about 0.1 to 0.2 eV per atom above measured ones, but those of Pt's alloys with Cr or Fe (CrPt₃, FePt, FePt₃ and Fe₃Pt) lay about as far below.", "r²SCAN can give a metal moments that are too large, or that the real one lacks, and can choose the wrong order."], "structure": {"cell": {"a": 5.382, "c": 6.953}, "sites": [["Mn", "4e", 0, 0, 0.2772], ["Co", "8h", 0.2511, 0.2511, 0], ["Zn", "4d", 0, 0.5, 0.25], ["C", "2a", 0, 0, 0]], "relaxed_in": "r²SCAN", "before_relaxation": {"source": "a calculated one from the Alexandria database", "space_group": "I4/mmm", "cell": {"a": 5.363, "c": 7.036}, "sites": [["Mn", "4e", 0, 0, 0.2768], ["Co", "8h", 0.2513, 0.2513, 0], ["Zn", "4d", 0, 0.5, 0.25], ["C", "2a", 0, 0, 0]]}}, "values": {"formation_energy_eV_per_atom": -0.017, "energy_above_hull_meV_per_atom": 100, "cohesive_energy_eV_per_atom": 4.01, "band_gap_eV": 0.0, "states_at_fermi_level_per_eV_per_atom": 0.51, "unenhanced_sommerfeld_coefficient_mJ_per_K2_per_mol_of_atoms": 1.21, "density_g_per_cm3": 8.05, "volume_Å3_per_atom": 11.19, "magnetic_order": "ferromagnetic", "kind_of_order_is_decided_in_this_method": true, "net_moment_μB_per_formula_unit": 11.02, "dimensions_of_bonding": 3, "is_polar": false, "nearest_neighbours_Å": {"Co–C": 1.91, "Mn–C": 1.93, "Co–Zn": 2.58}, "neighbours": {"Mn": "1 C at 1.93 Å, 8 Co (4 at 2.45 and 4 at 2.71 Å) and 4 Zn at 2.70 Å", "Co": "1 C at 1.91 Å, 4 Mn (2 at 2.45 and 2 at 2.71 Å), 4 Zn at 2.58 Å and 4 Co (2 at 2.68 and 2 at 2.70 Å)", "Zn": "8 Co at 2.58 Å and 4 Mn at 2.70 Å [cuboctahedron]", "C": "4 Co at 1.91 Å and 2 Mn at 1.93 Å [CCo₄Mn₂ octahedron]"}, "shortest_distances_of_other_pairs_Å": {"Mn–Mn": 3.1, "Zn–Zn": 3.48}, "lowest_mixture_of_other_formulas": [{"formula": "MnCo2", "space_group": "Cmmm", "share_of_atoms": 0.476, "formation_energy_eV_per_atom": -0.151, "structure_is_from": "our own calculations"}, {"formula": "MnCoZn2", "space_group": "I4/mmm", "share_of_atoms": 0.254, "formation_energy_eV_per_atom": -0.135, "structure_is_from": "Alexandria"}, {"formula": "Co2Zn3", "space_group": "P4_132", "share_of_atoms": 0.159, "formation_energy_eV_per_atom": -0.069, "structure_is_from": "our own calculations"}, {"formula": "C", "share_of_atoms": 0.111}], "energy_above_that_mixture_meV_per_atom": 100}, "notes_on_the_results": {"notes": ["The formation energy is relative to antiferromagnetic δ-Mn (lower in r²SCAN than its usual form), ferromagnetic fcc Co (lower in r²SCAN than its usual form), hcp Zn and graphite."]}, "run_times": {"relaxation_and_ground_state": ["The learned potential PET-OMat, first guess at the structure, which DFT may not use (9 atoms): 11 s on 4 vCPUs (AMD EPYC).", "r²SCAN single point, 11 runs: from 8 s (9 atoms, 5×5×5 k-mesh, spin-polarised) to 33 s (9 atoms, 10×10×10 k-mesh, spin-polarised) on 4 vCPUs (AMD EPYC), summing to 3.6 min.", "r²SCAN single point, 10 runs (spin-polarised): from 12 s (18 atoms, 216 k-points, light settings) to 27 s (18 atoms, 480 k-points) on 16 vCPUs (AMD EPYC), summing to 3.0 min.", "r²SCAN relaxation, 5 runs (spin-polarised): from 12 s (9 atoms, 384 k-points, 7 steps) to 44 s (18 atoms, 192 k-points, 9 steps) on 16 vCPUs (AMD EPYC), summing to 2.5 min.", "r²SCAN single point with band energies (9 atoms, 10×10×10 k-mesh, bands at 194 k-points, spin-polarised): 19 s on 16 vCPUs (AMD EPYC).", "Together these used 1.8 vCPU-hours."]}}